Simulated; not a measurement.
{"formula": "ZrSiO4", "space_group": "I4_1/amd", "property": "band gap's change with temperature", "method": {"name": "the non-adiabatic theory of Allen, Heine and Cardona, with r²SCAN's electrons and harmonic phonons from displaced atoms in a supercell, and a learned potential's thermal expansion", "program": "VASP 6.6.1, with our DFT code for the Born charges, the electronic permittivity and the expansion's effect on the gap; UPET 0.3.1 for the learned potentials; phonopy 4.13.0 to test the phonons; and our own scripts for the force constants, the longest polar waves, Fröhlich's estimate and the expansion", "known_error": "In our tests on tetrahedral group IV, III–V and II–VI semiconductors, 12 slopes near 300 K were typically 12% off measurement, mostly too gentle, and 15 zero-point shifts 40% off (most against the values in Miglio et al., arXiv:2011.12765), mostly too large in size, but other crystals may err far more: in LiH the method missed nearly all of the gap's measured fall from 0 to 300 K."}, "notes": ["Each shift, and each change of the cell, is from the static crystal, whose atoms are at rest. A band edge's shift is positive upward in energy. The edges' wave vectors are the ground state's, and a real or warm crystal may order its valleys otherwise. Excitons, spin–orbit coupling and the phonons' anharmonicity are left out.", "The thermal expansion is by the quasi-harmonic approximation to first order, in the learned potential PET-OMAD, on a structure that the potential relaxed and DFT didn't. Its strains are put on the cell that is given, and DFT gives their effect on the gap.", "Such potentials' expansions are typically 10 to 20% off measurement, and sometimes far more, and they often err on which axis expands more.", "The phonons were calculated in one supercell, of 48 atoms and with one wave vector for its electrons, and interpolated to a mesh of 16×16×16, with a correction for longer polar waves.", "A broadening of the levels by 20 meV leaves the polar phonons' part of the slope unsure by about 20%, and usually too steep.", "Fröhlich's binding, αħω, is what the field of the polar phonons alone would give a carrier at its band edge, and is only for comparison. Its mass is the square of the mean of √m over directions and over the edge's bands, a polar phonon's energy from the edge.", "A band edge's k is in the reciprocal vectors of the cell that is given.", "The gap at 300 K is the ground state's gap plus the shift, so it has that gap's error.", "The remaining notes are on the crystal's structure and ground state.", "The gap in r²SCAN is typically 20 to 30% too narrow, by our tests."], "caution": "Some of these results are doubtful; see the notes after them.", "structure": {"origin_choice": 2, "cell": {"a": 6.624, "c": 5.988}, "sites": [["Zr", "4a", 0, 0.75, 0.125], ["Si", "4b", 0, 0.25, 0.375], ["O", "16h", 0, 0.066, 0.1959]], "relaxed_in": "r²SCAN", "starting_structure": "a measured one from the Crystallography Open Database"}, "values": {"slope_at_300_K_meV_per_K": -0.6, "zero_point_shift_meV": -666, "shift_at_300_K_meV": -747, "change_from_0_to_300_K_meV": -81, "band_gap_at_300_K_in_r²SCAN_eV": 4.49, "by_vibrations_at_a_fixed_lattice": {"slope_at_300_K_meV_per_K": -0.54, "zero_point_shift_meV": -630, "shift_at_300_K_meV": -703}, "by_thermal_expansion": {"slope_at_300_K_meV_per_K": -0.05, "zero_point_shift_meV": -36, "shift_at_300_K_meV": -43}, "valence_edge_at_a_fixed_lattice": {"at": "Γ", "slope_at_300_K_meV_per_K": 0.29, "zero_point_shift_meV": 295, "shift_at_300_K_meV": 336}, "conduction_edge_at_a_fixed_lattice": {"at": "a point near k = (0.42, 0.39, 0.45)", "slope_at_300_K_meV_per_K": -0.25, "zero_point_shift_meV": -335, "shift_at_300_K_meV": -367}, "frohlich_coupling": {"hole": 3.9, "electron": 4.7}, "frohlich_binding_meV": {"hole": 321, "electron": 385}, "frohlich_mass_m_e": {"hole": 2.9, "electron": 4.1}, "mean_electronic_permittivity": 3.9, "mean_static_permittivity": 12.2, "mean_polar_phonon_meV": 82, "mean_phonon_meV": 59, "rms_displacement_along_one_axis_pm": {"O": {"0 K": 5.3, "300 K": 7.2}, "Si": {"0 K": 3.8, "300 K": 5.3}, "Zr": {"0 K": 3.0, "300 K": 5.1}}, "volume_change_in_a_learned_potential_percent": {"0 K": 0.6, "300 K": 0.73}, "axes_change_at_300_K_in_a_learned_potential_percent": {"a": 0.2, "c": 0.32}}, "measured": ["The measured band gap is about 7.1 eV, at 10 or 300 K, by synchrotron-excited luminescence spectroscopy, on natural single crystals, taken here to be of the form with space group I4_1/amd (Shchapova et al., Geology of Ore Deposits, 2010).", "A measured gap includes the effects of vibrations and of spin–orbit coupling, which usually narrow it, and an optical one is lower again by the exciton's binding. Where the gap is indirect, a value that isn't said to be direct or indirect may be the lowest direct gap.", "Measured: band gap 6.5 eV (body-centred tetragonal, approximate).", "Measured: band gap 6.5 eV (body-centred tetragonal, approximate experimental value).", "Measured: electronic permittivity 3.84 (zircon, above 10^12 Hz).", "Measured: electronic permittivity 3.84 (zircon, at optical frequencies, approximate).", "Measured: static permittivity 12 (zircon, ceramic, approximate value).", "Measured: static permittivity 12 (zircon, 293 K)."], "ground_state": {"method": "r²SCAN", "program": "our DFT code", "energy_above_hull_meV_per_atom": 0, "band_gap_eV": 5.24, "magnetic_order": "none"}, "notes_on_the_results": {"notes": ["A second learned potential, PET-MAD, gives its own expansion, likewise of a structure that it relaxed, which moves the gap by −38 meV at 0 K and −46 meV at 300 K, with a slope of −0.058 meV/K.", "Halving that mesh moves the shifts at 0 and 300 K by 4 and 2 meV, and the slope by 0.02 meV/K.", "The conduction edge's shift was taken 0.07 Å⁻¹ from it, at the nearest point that the sums' meshes hold, which makes it less sure.", "In VASP's runs for the vibrations, the gap between the wave vectors of the ground state's edges is 5.24 eV before any shift."]}, "run_times": {"this_property": ["Our DFT code, r²SCAN single point, 8 runs (12 atoms): from 2 s (4×4×4 k-mesh) to 9 s (7×7×7 k-mesh) on 4 vCPUs (AMD EPYC), summing to 42 s.", "Our DFT code, r²SCAN DFPT permittivity and Born charges with their ground state (12 atoms, 4×4×4 k-mesh): 45 s on 4 vCPUs (AMD EPYC).", "The learned potential PET-OMAD, relaxation, and quasi-harmonic phonons in supercells (12-atom unit cell): 1.8 min on 4 vCPUs (AMD EPYC).", "Our DFT code, r²SCAN single point with band energies, 9 runs (12 atoms, 4×4×4 k-mesh): from 4 s to 7 s (both of those: bands at 40 k-points) on 4 vCPUs (AMD EPYC), summing to 47 s.", "The learned potential PET-MAD, relaxation, and quasi-harmonic phonons in supercells (12-atom unit cell): 2.5 min on 4 vCPUs (AMD EPYC)."]}}